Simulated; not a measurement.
{"film": "amorphous In–Ga–Zn oxide (In:Ga:Zn = 1:2:1)", "defect": "an oxygen vacancy", "method": "Plane-wave PAW DFT in VASP 6.6.1, with the potentials In_d, Ga_d_GW, Zn, O and H, at 450 eV, in a periodic amorphous cell of about 72 metal atoms, made self-consistent at the one k-point (¼, ¼, ¼). Each run begins with a rough one in PBEsol, which in a charged cell gives a BRMIX warning, as it starts from neutral atoms. Every run is a single point at a structure that r²SCAN relaxed in our DFT code, in a cell that a learned potential had quenched. A defect's structure is a minimum from a search about one site. It needn't be the lowest there, nor its charge the stable one. The cell has one defect for about 100 O, and a uniform background cancels any charge. Its O are matched to the perfect film's by the least movement, which also names any vacant site, and a distance from the defect is from the nearest of that site and its H. r²SCAN and LAK are meta-GGAs, and HSE06 is a screened hybrid. A shift is a core electron's binding energy, as XPS sees it, less its element's mean in the perfect cell. An initial-state shift has no hole, and is that of the depth of r²SCAN's 1s level, for the metals too. A shift with the hole comes from the cost in total energy of taking an electron from one atom's O 1s, In 3d, Ga 2p or Zn 2p shell and out of the cell, while the valence electrons relax, without spin, and the atoms and the other core electrons are held. That cost less the 1s level's depth is set against its mean over eight O, or two atoms of that metal, drawn at random from the perfect cell, and the difference is added to the initial-state shift. A defect's cell is aligned with the perfect one on the levels of the half of the atoms that lie furthest from the defect. The atoms described are any hydroxyl's O, the nearest metal to any H on metal and, where electrons are trapped, the nearby metal or pair of metals whose spheres gain most s electrons in r²SCAN. Beside an H, those must also match the metals that hold the electrons in our DFT code. If that leaves no O or no metal, the most changed one is added, which is that within 4 Å whose 1s level the defect moves most, up or down. In, Ga and Zn count as bonded to O within 2.65, 2.35 and 2.5 Å, and to H within 2.45, 2.2 and 2.25, and H to O within 1.3.", "film's_making": "The film is modelled by 8 cubic, periodic and stoichiometric cells of 171 atoms, with no surface and no hydrogen of their own. A learned potential cooled each from a melt, at 10 K/ps from 1,900 to 700 K, at no pressure. r²SCAN relaxed the cells to zero pressure, though a cube keeps a shear stress of about 1 GPa, and aged them: it put a vacancy (neutral, and +2) or a proton at each O, or a hydride beside each metal atom, relaxed, undid that and relaxed again, and kept any form that was over 0.04 eV lower with no O–O or metal–metal bond. A wider search can still find lower ones. A sputtered or ALD film isn't made so, and its structure may differ.", "known_errors": "An initial-state shift can have the wrong sign beside a defect: in our first 450 or so defects, r²SCAN's hole added 0.4 to 1.0 eV at a hydroxyl, and took 0.3 to 1.0 eV from a metal with trapped electrons, 0.2 ± 0.1 from a hydride's metal and 0.1 ± 0.2 from an O beside a vacancy. Beside a charged defect that was alone, with no free carriers, the shifts would be roughly 0.2 eV higher for each positive charge and lower for each negative one, which can be 100% of them, and that isn't added. The few drawn atoms leave the zero of the shifts with a hole unsure by about 0.04 eV, or 8% of a shift of 0.5 eV. In five defects' cells, a cutoff of 600 eV or four k-points moved r²SCAN's shifts by at most 0.01 eV, or 2% of their mean size. Between gases, such shifts were within about 5% of those of PySCF with all electrons, though each metal had only two or three gases. No larger cell was tried, and no second code has repeated a film.", "lab_check": "Against hydroxyls' measured O 1s shifts in eight crystalline hydroxides and oxyhydroxides, r²SCAN's were 14% (0.16 eV) off on average, mostly too small, which passes our bar of 25%. LAK's and HSE06's were 12% off. In amorphous InGaZnO₄, ZnGa₂O₄ and ZnAl₂O₄, seven separations of O 1s from a metal's line, less the same in that metal's own oxide, were 92% (0.23 eV) off in r²SCAN, which misses that bar, though the sources themselves scatter by 0.1 to 0.3 eV. The shifts of metal–metal bonds in GaSe and InSe had the right sign and were 33% too small, but are too few for a test. No shift at a vacancy or a hydride was checked.", "series": "XPS shifts: oxygen vacancies in amorphous In–Ga–Zn oxide (In:Ga:Zn = 1:2:1)", "cell": {"name": "cell 2, site 80", "atoms_with_no_defect": "In18 Ga36 Zn18 O99", "side_Å": 12.88, "film's_density_g/cm³": 5.66}, "charge": "+2", "metals_about_the_vacant_site_in_the_perfect_film": "InGa2", "atoms_within_4_Å_of_the_defect_or_described_below,_by_their_numbers_in_this_cell,_xyz_in_Å": "the vacant site: 0.00 0.00 0.00; O 118: -0.56 -1.67 0.29; In 1: 1.53 -0.90 0.29; Ga 39: -1.86 -0.44 -0.32; O 117: 1.51 1.27 -0.01; O 73: -1.23 0.93 -1.48; Ga 42: 0.01 2.05 -0.68; O 127: -2.12 0.42 1.31; O 103: 1.44 0.64 2.65; O 137: -0.89 3.05 0.57; O 109: -2.10 -1.47 -2.03; O 131: 3.08 -0.72 -1.17; O 108: 1.57 -2.96 -0.45; Ga 29: -0.16 -3.47 -0.29; O 154: 3.22 -1.08 1.51; O 166: -0.64 -1.50 3.34; Zn 62: -2.27 -0.63 2.90; In 5: 2.52 2.35 1.50; Ga 40: -1.67 -0.20 -3.48; O 95: -3.80 -0.04 -0.73; O 89: 0.31 3.38 -1.92; In 13: -2.71 2.38 1.53; O 115: 2.33 1.39 -2.87", "about_this_form": ["The film doesn't go back once this defect is undone, so its changes include a lasting rearrangement."], "atoms": [{"line": "O 1s of atom 127", "is": "the most changed O within 4 Å", "neighbours_(and_how_many_O_each_metal_has)": "Ga at 1.86 Å (5 O), Zn at 1.91 Å (4 O), In at 2.06 Å (5 O)", "from_the_defect_Å": 2.53, "in_the_perfect_film": "Ga at 1.88 Å (4 O), Zn at 2.01 Å (4 O), In at 2.16 Å (5 O), In at 2.49 Å (7 O)", "moved_from_there_Å": 0.66, "initial-state_shift_in_r²SCAN_eV": -0.51, "of_which_the_change_from_the_perfect_film_eV": -0.92, "shift_with_the_hole_eV": {"r²SCAN": -0.48, "LAK": -0.49, "HSE06": -0.51}}, {"line": "In 3d of atom 13", "is": "the most changed metal within 4 Å", "neighbours": "O at 2.06, 2.09, 2.12, 2.17 and 2.37 Å; nearest metal Zn at 2.86 Å", "from_the_defect_Å": 3.92, "in_the_perfect_film": "O at 2.09, 2.10, 2.12, 2.16 and 2.39 Å; nearest metal Zn at 2.97 Å", "moved_from_there_Å": 0.15, "initial-state_shift_in_r²SCAN_eV": -0.1, "of_which_the_change_from_the_perfect_film_eV": -0.21, "shift_with_the_hole_eV": {"r²SCAN": -0.14, "LAK": -0.13, "HSE06": -0.15}}], "other_atoms_within_4_Å": {"columns": "the atom (and its neighbours), its distance from the defect in Å, its initial-state shift in r²SCAN, and the change in that from the perfect film, in eV", "rows": ["O 118 (InGa2) 1.79 0.11 0.11", "In 1 (5 O) 1.80 0.07 0.02", "Ga 39 (5 O, was 4 O) 1.94 -0.08 -0.19", "O 117 (In2Ga, was InGa2) 1.98 0.23 0.03", "O 73 (InGa3, was In2Ga2) 2.14 0.24 0.36", "Ga 42 (4 O, was 5 O) 2.16 -0.11 -0.05", "O 103 (In2Ga) 3.08 -0.38 -0.26", "O 137 (InGa2) 3.22 -0.19 0.24", "O 109 (InGa3) 3.27 0.06 0.11", "O 131 (In2Ga) 3.37 -0.70 -0.05", "O 108 (In2Ga) 3.38 -0.73 -0.39", "Ga 29 (4 O) 3.49 -0.03 0.10", "O 154 (In2Ga) 3.71 -0.46 -0.18", "O 166 (InGaZn) 3.72 0.04 0.11", "Zn 62 (4 O) 3.73 -0.35 -0.09", "In 5 (5 O) 3.75 0.11 0.08", "Ga 40 (5 O) 3.87 -0.21 0.08", "O 95 (In2Ga2) 3.87 -0.10 0.27", "O 89 (InGa2, was InGa3) 3.90 0.28 0.35", "O 115 (Ga2Zn) 3.95 -0.24 -0.02"]}, "initial-state_shifts_in_r²SCAN_of_the_cell's_98_O": {"mean_change_from_the_perfect_film_of_the_14_within_4_Å_eV": -0.02, "greatest_eV": {"here": 0.84, "at_the_same_sites_in_the_perfect_film": 0.82}, "number_over_+0.8_eV": {"here": 2, "at_the_same_sites_in_the_perfect_film": 1}}, "rough_addition_to_the_shifts_beside_the_defect_if_it_were_alone,_with_no_background_or_free_carriers,_as_a_point_charge_in_the_film's_calculated_static_permittivity_eV": 0.42, "mean_seconds_for_one_hole_on_16_vCPUs,_with_the_last_two_starting_from_r²SCAN's_orbitals": {"the start in PBEsol": 393, "r²SCAN": 629, "LAK": 642, "HSE06": 3824}, "run_times": ["r²SCAN ground state, with core levels and field gradients, in VASP, 2 runs (170 to 171 atoms): 458 to 745 s each on 16 vCPUs (AMD EPYC).", "single points with a core hole in r²SCAN, then LAK, then HSE06, in VASP, 2 runs (170 atoms): 5,269 to 5,711 s each on 16 vCPUs (AMD EPYC).", "LAK ground state, with core levels and field gradients, in VASP (170 atoms): 972 s on 16 vCPUs (AMD EPYC).", "HSE06 ground state, with core levels and field gradients, in VASP (170 atoms): 3,169 s on 16 vCPUs (Intel Xeon)."]}